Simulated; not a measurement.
{"film": "amorphous In–Ga–Zn oxide (In:Ga:Zn = 1:3:2)", "defect": "one added H", "method": "Plane-wave PAW DFT in VASP 6.6.1, with the potentials In_d, Ga_d_GW, Zn, O and H, at 450 eV, in a periodic amorphous cell of about 72 metal atoms, made self-consistent at the one k-point (¼, ¼, ¼). Each run begins with a rough one in PBEsol, which in a charged cell gives a BRMIX warning, as it starts from neutral atoms. Every run is a single point at a structure that r²SCAN relaxed in our DFT code, in a cell that a learned potential had quenched. A defect's structure is a minimum from a search about one site. It needn't be the lowest there, nor its charge the stable one. The cell has one defect for about 100 O, and a uniform background cancels any charge. Its O are matched to the perfect film's by the least movement, which also names any vacant site, and a distance from the defect is from the nearest of that site and its H. r²SCAN and LAK are meta-GGAs, and HSE06 is a screened hybrid. A quadrupole coupling, as NMR sees it, is C_Q = eQV_zz/h, where V_zz is the largest principal value in size of the electric field gradient at the nucleus, with the atoms at rest and no spin. η is that tensor's asymmetry, from 0 to 1, and near 1 the sign of C_Q means little. Q is 2.85783 for ²H, −25.58 for ¹⁷O, 772 for ¹¹⁵In, 107 for ⁷¹Ga and 122 for ⁶⁷Zn, in mb (Pyykkö, Mol. Phys. 116, 1328, 2018), the last good to 8%. The cores are frozen, so their polarisation is left out. The atoms described are any H, any hydroxyl's O, the nearest metal to any H on metal and, where electrons are trapped, the nearby metal or pair of metals whose spheres gain most s electrons in r²SCAN. Beside an H, those must also match the metals that hold the electrons in our DFT code. If that leaves no O or no metal, the most changed one is added, which is that within 4 Å whose 1s level the defect moves most, up or down. In, Ga and Zn count as bonded to O within 2.65, 2.35 and 2.5 Å, and to H within 2.45, 2.2 and 2.25, and H to O within 1.3.", "film's_making": "The film is modelled by 8 cubic, periodic and stoichiometric cells of 168 atoms, with no surface and no hydrogen of their own. A learned potential cooled each from a melt, at 10 K/ps from 1,900 to 700 K, at no pressure. r²SCAN relaxed the cells to zero pressure, though a cube keeps a shear stress of about 1 GPa, and aged them: it put a vacancy (neutral, and +2) or a proton at each O, or a hydride beside each metal atom, relaxed, undid that and relaxed again, and kept any form that was over 0.04 eV lower with no O–O or metal–metal bond. A wider search can still find lower ones. A sputtered or ALD film isn't made so, and its structure may differ.", "known_errors": "Against PySCF's r²SCAN with all electrons in 11 small molecules, the gradients at In, Ga and Zn were on average 10 to 12% too small with the usual potentials, and 2 to 4% with semicore ones, which free the next s and p shells. With either they were about 4% too small at O, and 3% too large at H. In four cells of amorphous InGaZnO₄, semicore potentials raised In's by 10%, Ga's by 9% and Zn's by 4%. No value here is corrected for that. In five defects' cells with the usual potentials, a cutoff of 600 eV or four k-points moved an element's in r²SCAN by under 1% on average. No larger cell was tried, and no second code has repeated a film.", "lab_check": "Against seven measured couplings of Zn, Ga and O in crystalline oxides and hydroxides, r²SCAN's median miss was 20%, which misses our bar of 15%, LAK's 20% and HSE06's 18%. r²SCAN's were 20 to 26% too small at three Ga, 43% at the one Zn, and up to 17% too large at three O. With semicore potentials, which we tried afterwards, its median miss was 18%. We found none at In or H, or in a film.", "series": "Quadrupole couplings: added H atoms in amorphous In–Ga–Zn oxide (In:Ga:Zn = 1:3:2)", "cell": {"name": "cell 4, site 145", "atoms_with_no_defect": "In12 Ga36 Zn24 O96", "side_Å": 12.92, "film's_density_g/cm³": 5.48}, "charge": "−1", "hydrogen_is": "a hydroxyl", "atoms_within_4_Å_of_the_defect_or_described_below,_by_their_numbers_in_this_cell,_xyz_in_Å": "H 168: 0.00 0.00 0.00; O 113: -0.21 -0.92 0.28; O 125: 0.22 1.52 -0.70; Ga 24: 0.43 -2.11 -1.05; Ga 16: 0.69 2.18 1.03; Ga 35: -1.90 -1.02 1.29; O 128: -0.10 1.17 2.30; Ga 20: -1.38 1.73 -1.63; O 145: 2.80 0.06 -0.42; O 86: -2.32 0.18 -1.82; O 106: -2.73 0.55 1.10; O 123: 1.63 -1.53 -2.29; In 1: 2.29 1.80 -1.45; Ga 37: 0.17 -0.21 3.44; O 122: 2.51 2.21 0.94; Zn 65: 0.35 -3.00 1.73; O 117: -0.92 -2.65 -2.07; O 77: 1.16 -3.35 0.08; O 89: -2.07 -2.81 0.86; O 98: 1.21 -1.68 2.95; O 150: -1.44 -1.11 3.17; In 11: -2.10 2.42 2.14; O 144: -0.27 3.67 1.29", "about_this_form": ["In r²SCAN this form's highest filled level lies over the conduction edge or within 0.3 eV of it, so in a larger cell the band may take its electrons.", "Its H is bonded as at charge +1, and metals nearby trap the two further electrons. Except in Ga-rich films with no In, such forms nearly always lie over their site's form at +1 in HSE06, even with the Fermi level at the conduction edge."], "nuclei": [{"nucleus": "²H of atom 168", "is": "a hydroxyl's H", "neighbours_(and_how_many_O_each_metal_has)": "nearest O at 0.991 and 1.69 Å; its O has Ga at 1.90 Å (4 O), Ga at 1.96 Å (4 O)", "C_Q_MHz": {"r²SCAN": 0.212, "LAK": 0.211, "HSE06": 0.213}, "η": {"r²SCAN": 0.1, "LAK": 0.1, "HSE06": 0.1}}, {"nucleus": "¹⁷O of atom 113", "is": "a hydroxyl's O", "neighbours_(and_how_many_O_each_metal_has)": "Ga at 1.90 Å (4 O), Ga at 1.96 Å (4 O); H at 0.991 Å", "from_the_defect_Å": 0.99, "in_the_perfect_film": "Ga at 1.85 Å (4 O), Ga at 1.85 Å (4 O), Zn at 2.06 Å (4 O)", "moved_from_there_Å": 0.42, "in_the_perfect_film_in_r²SCAN": {"C_Q_MHz": -4.42, "η": 0.63}, "C_Q_MHz": {"r²SCAN": 6.53, "LAK": 6.36, "HSE06": 6.67}, "η": {"r²SCAN": 0.41, "LAK": 0.51, "HSE06": 0.4}}, {"nucleus": "¹¹⁵In of atom 11", "is": "a metal with a share of the trapped electrons", "neighbours": "O at 2.23, 2.36 and 2.37 Å; nearest metal Ga at 3.01 Å", "from_the_defect_Å": 3.85, "in_the_perfect_film": "O at 2.11, 2.15, 2.18, 2.28, 2.30 and 2.37 Å; nearest metal Ga at 2.99 Å", "moved_from_there_Å": 0.56, "s_electrons_gained_in_r²SCAN": 0.36, "in_the_perfect_film_in_r²SCAN": {"C_Q_MHz": -240, "η": 0.75}, "C_Q_MHz": {"r²SCAN": 241, "LAK": 244, "HSE06": 251}, "η": {"r²SCAN": 0.73, "LAK": 0.79, "HSE06": 0.76}}], "other_atoms_within_4_Å": {"columns": "the atom (and its neighbours), its distance from the defect in Å, C_Q in MHz in the perfect film in r²SCAN, the same here in r²SCAN, LAK and HSE06, and η here in r²SCAN", "rows": ["O 125 (InGa2) 1.69 5.61 -4.10 -3.89 -4.25 0.92", "Ga 24 (4 O) 2.39 19.9 15.8 15.9 16.4 0.98", "Ga 16 (4 O) 2.50 19.4 15.1 15.2 15.8 0.81", "Ga 35 (4 O) 2.51 -20.0 -32.5 -32.7 -34.1 0.44", "O 128 (InGa2) 2.59 5.37 5.31 5.04 5.42 0.86", "Ga 20 (4 O) 2.75 21.8 16.7 16.7 17.3 0.58", "O 145 (In2Ga) 2.84 4.44 3.93 3.65 4.08 0.20", "O 86 (In2Ga) 2.96 5.01 4.94 4.59 5.20 0.56", "O 106 (In2Ga) 2.99 5.66 4.97 4.61 5.14 0.93", "O 123 (InGa2) 3.20 5.91 5.90 5.54 6.09 0.46", "In 1 (6 O) 3.25 -271 -267 -266 -282 0.57", "Ga 37 (4 O) 3.45 16.2 17.7 17.6 18.3 0.17", "O 122 (InGa2Zn) 3.47 -3.00 -3.22 -3.02 -3.34 0.94", "Zn 65 (3 O, was 4 O) 3.48 21.9 43.0 43.8 43.4 0.60", "O 117 (In2Ga) 3.49 4.39 2.83 2.60 2.99 0.78", "O 77 (GaZn2) 3.55 4.42 5.30 4.87 5.52 0.07", "O 89 (InGaZn) 3.59 5.84 -4.38 -4.16 -4.58 0.65", "O 98 (Ga2Zn) 3.60 4.69 4.88 4.54 5.06 0.13", "O 150 (Ga2Zn) 3.65 3.69 3.78 3.62 3.92 0.70", "O 144 (InGa2) 3.90 5.14 4.27 3.86 4.42 0.81"]}, "run_times": ["r²SCAN ground state, with core levels and field gradients, in VASP, 2 runs (168 to 169 atoms): 544 to 820 s each on 16 vCPUs (AMD EPYC, Intel Xeon).", "LAK ground state, with core levels and field gradients, in VASP (169 atoms): 819 s on 16 vCPUs (AMD EPYC).", "HSE06 ground state, with core levels and field gradients, in VASP (169 atoms): 2,772 s on 16 vCPUs (Intel Xeon)."]}